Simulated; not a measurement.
{"material": "amorphous Sm₀.₇Ba₀.₃O₁.₃₅ on GaN", "family": "amorphous insulators on GaN and silicon carbide", "design": {"channel": "GaN", "host": "Sm", "guest": "Ba", "share": 0.3, "nitrogen": 0}, "what": "one periodic stack of amorphous Sm₀.₇Ba₀.₃O₁.₃₅ and GaN(0001), with two interfaces", "formula": "Ba12Ga120Sm28H18N120O63", "method": "Quenched from the melt with the learned potential PET-MAD, and partly relaxed in r²SCAN (our DFT code) with the channel's inner planes held. The barriers use this stack's line-up, HSE06 edges for the channel, and dielectric-dependent PBE0 edges for the vibrating glass. The channel is two mirrored halves, whose backs are capped with hydrogen and face each other across a gap.", "check_against_measurements": {"summary": "Barriers for holes were compared with 18 photoemission values from three groups, mostly of simple oxides on GaN. A change of insulator within one group's values was 0.63 eV off, against 1.03 eV for predicting no change, but among the metal oxides alone it was hardly better than predicting no change. Barriers for electrons failed the same check (1.6 eV off, no better than no change), and oxynitrides, the interface's own dipole and the other properties are unchecked.", "properties": {"barrier for holes": {"bar": "missed, with an error in a change of 0.63 eV, where 0.5 was allowed and predicting no change gives 1.03", "least_change_taken_as_resolved": "0.65 eV"}}, "failed": {"barrier for electrons": "an error in a change of 1.63 eV, against a bar of 0.50 and 1.60 for predicting no change"}}, "known_limit": "Against 12 measured cases on GaN and SiC, ten of this method's conduction edges were within about 0.8 eV, as often high as low. MgO's was about 3 eV too low, and that of an oxide of Al and Ti 1.5 eV too high. So a change in the barrier for electrons between insulators was no better than predicting none. Where our DFT code holds a lanthanide's 4f shell in the core, it uses pslibrary's PAW files with an added f projector. That projector was set by agreement with VASP, so a repeat in VASP isn't wholly independent.", "caveats": ["The learned potential treated Sm as Y. DFT has Sm with its 4f shell in the core, so the edges leave out any 4f levels.", "By our own rule, a cell is partly crystallised if its cations' strongest Bragg peak is over half a perfect crystal's. Glassy ones have 0.15 to 0.4 of it, and some lie between.", "The hybrid's gaps of these glasses can miss those of real films by about 2 eV either way. Silica's is 9.9 eV against a measured 8.9 (Afanas'ev and Stesmans, 2000), and MgO's barriers on GaN are 2.3 eV for holes and 0.1 for electrons, against a measured 1.2 and 2.8 (Supardan and colleagues, 2019)."], "quench_ps": 13.8, "partly_crystallised": false, "strongest_bragg_peak_of_the_cations": 0.399, "barriers_ev": {"electrons": 1.201, "holes": 0.254}, "r2scan_gap_at_one_k_point_ev": 2.121, "largest_force_left_ev_angstrom": 0.114, "structure_from_learned_potential": {"lattice_angstrom": [[9.567, 5.524, 0.0], [-9.567, 5.524, 0.0], [0.0, 0.0, 48.888]], "sites_fractional": [["Ga", 0.9987, 0.5005, 0.563], ["Ga", 0.1655, 0.8363, 0.575], ["Ga", 0.9995, 0.002, 0.5731], ["Ga", 0.1666, 0.3348, 0.5761], ["Ga", 0.3401, 0.6695, 0.5769], ["Ga", 0.332, 0.164, 0.5764], ["Ga", 0.4997, 0.5014, 0.5762], ["Ga", 0.6703, 0.8364, 0.5665], ["Ga", 0.5054, 0.0056, 0.5752], ["Ga", 0.6626, 0.3361, 0.574], ["Ga", 0.8431, 0.6711, 0.5759], ["Ga", 0.8301, 0.177, 0.5727], ["N", 0.1705, 0.6689, 0.5614], ["N", 0.335, 0.999, 0.5614], ["N", 0.1675, 0.1692, 0.5616], ["N", 0.3334, 0.5017, 0.5621], ["N", 0.5015, 0.8356, 0.561], ["N", 0.4947, 0.3343, 0.5614], ["N", 0.6721, 0.6684, 0.5617], ["N", 0.8331, 0.0082, 0.56], ["N", 0.6639, 0.1716, 0.5596], ["N", 0.8315, 0.5021, 0.5596], ["N", 0.0011, 0.8362, 0.5603], ["N", 0.0031, 0.3349, 0.5592], ["Ga", 0.171, 0.6708, 0.5204], ["Ga", 0.3338, 0.0008, 0.5216], ["Ga", 0.1681, 0.1675, 0.5216], ["Ga", 0.3332, 0.4999, 0.522], ["Ga", 0.4983, 0.8339, 0.5204], ["Ga", 0.498, 0.3327, 0.5216], ["Ga", 0.667, 0.6644, 0.5207], ["Ga", 0.8352, 0.0025, 0.5198], ["Ga", 0.6655, 0.167, 0.5205], ["Ga", 0.8297, 0.4999, 0.5196], ["Ga", 0.0003, 0.8334, 0.5209], ["Ga", 0.0012, 0.3309, 0.5193], ["N", 0.0, 0.5, 0.5077], ["N", 0.1667, 0.8333, 0.5077], ["N", 0.0, 0.0, 0.5077], ["N", 0.1667, 0.3333, 0.5077], ["N", 0.3333, 0.6667, 0.5077], ["N", 0.3333, 0.1667, 0.5077], ["N", 0.5, 0.5, 0.5077], ["N", 0.6667, 0.8333, 0.5077], ["N", 0.5, 0.0, 0.5077], ["N", 0.6667, 0.3333, 0.5077], ["N", 0.8333, 0.6667, 0.5077], ["N", 0.8333, 0.1667, 0.5077], ["Ga", 0.0, 0.5, 0.4677], ["Ga", 0.1667, 0.8333, 0.4677], ["Ga", 0.0, 0.0, 0.4677], ["Ga", 0.1667, 0.3333, 0.4677], ["Ga", 0.3333, 0.6667, 0.4677], ["Ga", 0.3333, 0.1667, 0.4677], ["Ga", 0.5, 0.5, 0.4677], ["Ga", 0.6667, 0.8333, 0.4677], ["Ga", 0.5, 0.0, 0.4677], ["Ga", 0.6667, 0.3333, 0.4677], ["Ga", 0.8333, 0.6667, 0.4677], ["Ga", 0.8333, 0.1667, 0.4677], ["N", 0.1667, 0.6667, 0.4546], ["N", 0.3333, 1.0, 0.4546], ["N", 0.1667, 0.1667, 0.4546], ["N", 0.3333, 0.5, 0.4546], ["N", 0.5, 0.8333, 0.4546], ["N", 0.5, 0.3333, 0.4546], ["N", 0.6667, 0.6667, 0.4546], ["N", 0.8333, 1.0, 0.4546], ["N", 0.6667, 0.1667, 0.4546], ["N", 0.8333, 0.5, 0.4546], ["N", 0.0, 0.8333, 0.4546], ["N", 1.0, 0.3333, 0.4546], ["Ga", 0.1667, 0.6667, 0.4145], ["Ga", 0.3333, 1.0, 0.4145], ["Ga", 0.1667, 0.1667, 0.4145], ["Ga", 0.3333, 0.5, 0.4145], ["Ga", 0.5, 0.8333, 0.4145], ["Ga", 0.5, 0.3333, 0.4145], ["Ga", 0.6667, 0.6667, 0.4145], ["Ga", 0.8333, 1.0, 0.4145], ["Ga", 0.6667, 0.1667, 0.4145], ["Ga", 0.8333, 0.5, 0.4145], ["Ga", 0.0, 0.8333, 0.4145], ["Ga", 1.0, 0.3333, 0.4145], ["N", 0.0, 0.5, 0.4014], ["N", 0.1667, 0.8333, 0.4014], ["N", 0.0, 0.0, 0.4014], ["N", 0.1667, 0.3333, 0.4014], ["N", 0.3333, 0.6667, 0.4014], ["N", 0.3333, 0.1667, 0.4014], ["N", 0.5, 0.5, 0.4014], ["N", 0.6667, 0.8333, 0.4014], ["N", 0.5, 0.0, 0.4014], ["N", 0.6667, 0.3333, 0.4014], ["N", 0.8333, 0.6667, 0.4014], ["N", 0.8333, 0.1667, 0.4014], ["Ga", 0.0, 0.5, 0.3614], ["Ga", 0.1667, 0.8333, 0.3614], ["Ga", 0.0, 0.0, 0.3614], ["Ga", 0.1667, 0.3333, 0.3614], ["Ga", 0.3333, 0.6667, 0.3614], ["Ga", 0.3333, 0.1667, 0.3614], ["Ga", 0.5, 0.5, 0.3614], ["Ga", 0.6667, 0.8333, 0.3614], ["Ga", 0.5, 0.0, 0.3614], ["Ga", 0.6667, 0.3333, 0.3614], ["Ga", 0.8333, 0.6667, 0.3614], ["Ga", 0.8333, 0.1667, 0.3614], ["N", 0.1667, 0.6667, 0.3483], ["N", 0.3333, 1.0, 0.3483], ["N", 0.1667, 0.1667, 0.3483], ["N", 0.3333, 0.5, 0.3483], ["N", 0.5, 0.8333, 0.3483], ["N", 0.5, 0.3333, 0.3483], ["N", 0.6667, 0.6667, 0.3483], ["N", 0.8333, 1.0, 0.3483], ["N", 0.6667, 0.1667, 0.3483], ["N", 0.8333, 0.5, 0.3483], ["N", 0.0, 0.8333, 0.3483], ["N", 1.0, 0.3333, 0.3483], ["H", 0.3333, 1.0, 0.3275], ["H", 0.1667, 0.1667, 0.3275], ["H", 0.3333, 0.5, 0.3275], ["H", 0.5, 0.8333, 0.3275], ["H", 0.6667, 0.6667, 0.3275], ["H", 0.6667, 0.1667, 0.3275], ["H", 0.8333, 0.5, 0.3275], ["H", 0.0, 0.8333, 0.3275], ["H", 1.0, 0.3333, 0.3275], ["Ga", 0.003, 0.5077, 0.9984], ["Ga", 0.1657, 0.831, 0.0093], ["Ga", 0.0079, 0.9995, 0.9994], ["Ga", 0.1622, 0.3294, 0.9983], ["Ga", 0.3357, 0.6634, 0.9981], ["Ga", 0.3304, 0.1623, 0.0007], ["Ga", 0.4957, 0.4831, 0.9983], ["Ga", 0.6739, 0.8379, 0.9962], ["Ga", 0.5033, 0.0012, 0.9959], ["Ga", 0.6775, 0.3333, 0.0005], ["Ga", 0.8268, 0.6629, 0.9986], ["Ga", 0.8374, 0.1676, 0.0094], ["N", 0.1717, 0.6661, 0.014], ["N", 0.3365, 0.9969, 0.0135], ["N", 0.1667, 0.1675, 0.0137], ["N", 0.3316, 0.4943, 0.0118], ["N", 0.5044, 0.8352, 0.0104], ["N", 0.5044, 0.3239, 0.0136], ["N", 0.6598, 0.6639, 0.0115], ["N", 0.8395, 0.9995, 0.0129], ["N", 0.6665, 0.1612, 0.0139], ["N", 0.837, 0.5037, 0.0134], ["N", 0.9963, 0.8287, 0.0139], ["N", 0.0015, 0.3397, 0.0134], ["Ga", 0.1677, 0.6641, 0.054], ["Ga", 0.3367, 0.0022, 0.0538], ["Ga", 0.1667, 0.1674, 0.0531], ["Ga", 0.3338, 0.4992, 0.052], ["Ga", 0.5011, 0.8339, 0.0513], ["Ga", 0.5008, 0.3331, 0.0531], ["Ga", 0.6647, 0.666, 0.0518], ["Ga", 0.8333, 0.9965, 0.0537], ["Ga", 0.6638, 0.1659, 0.054], ["Ga", 0.834, 0.5011, 0.0529], ["Ga", 0.9969, 0.8323, 0.0541], ["Ga", 0.0033, 0.3371, 0.0539], ["N", 0.0, 0.5, 0.0662], ["N", 0.1667, 0.8333, 0.0662], ["N", 0.0, 0.0, 0.0662], ["N", 0.1667, 0.3333, 0.0662], ["N", 0.3333, 0.6667, 0.0662], ["N", 0.3333, 0.1667, 0.0662], ["N", 0.5, 0.5, 0.0662], ["N", 0.6667, 0.8333, 0.0662], ["N", 0.5, 0.0, 0.0662], ["N", 0.6667, 0.3333, 0.0662], ["N", 0.8333, 0.6667, 0.0662], ["N", 0.8333, 0.1667, 0.0662], ["Ga", 0.0, 0.5, 0.1062], ["Ga", 0.1667, 0.8333, 0.1062], ["Ga", 0.0, 0.0, 0.1062], ["Ga", 0.1667, 0.3333, 0.1062], ["Ga", 0.3333, 0.6667, 0.1062], ["Ga", 0.3333, 0.1667, 0.1062], ["Ga", 0.5, 0.5, 0.1062], ["Ga", 0.6667, 0.8333, 0.1062], ["Ga", 0.5, 0.0, 0.1062], ["Ga", 0.6667, 0.3333, 0.1062], ["Ga", 0.8333, 0.6667, 0.1062], ["Ga", 0.8333, 0.1667, 0.1062], ["N", 0.1667, 0.6667, 0.1193], ["N", 0.3333, 1.0, 0.1193], ["N", 0.1667, 0.1667, 0.1193], ["N", 0.3333, 0.5, 0.1193], ["N", 0.5, 0.8333, 0.1193], ["N", 0.5, 0.3333, 0.1193], ["N", 0.6667, 0.6667, 0.1193], ["N", 0.8333, 1.0, 0.1193], ["N", 0.6667, 0.1667, 0.1193], ["N", 0.8333, 0.5, 0.1193], ["N", 0.0, 0.8333, 0.1193], ["N", 1.0, 0.3333, 0.1193], ["Ga", 0.1667, 0.6667, 0.1594], ["Ga", 0.3333, 1.0, 0.1594], ["Ga", 0.1667, 0.1667, 0.1594], ["Ga", 0.3333, 0.5, 0.1594], ["Ga", 0.5, 0.8333, 0.1594], ["Ga", 0.5, 0.3333, 0.1594], ["Ga", 0.6667, 0.6667, 0.1594], ["Ga", 0.8333, 1.0, 0.1594], ["Ga", 0.6667, 0.1667, 0.1594], ["Ga", 0.8333, 0.5, 0.1594], ["Ga", 0.0, 0.8333, 0.1594], ["Ga", 1.0, 0.3333, 0.1594], ["N", 0.0, 0.5, 0.1725], ["N", 0.1667, 0.8333, 0.1725], ["N", 0.0, 0.0, 0.1725], ["N", 0.1667, 0.3333, 0.1725], ["N", 0.3333, 0.6667, 0.1725], ["N", 0.3333, 0.1667, 0.1725], ["N", 0.5, 0.5, 0.1725], ["N", 0.6667, 0.8333, 0.1725], ["N", 0.5, 0.0, 0.1725], ["N", 0.6667, 0.3333, 0.1725], ["N", 0.8333, 0.6667, 0.1725], ["N", 0.8333, 0.1667, 0.1725], ["Ga", 0.0, 0.5, 0.2125], ["Ga", 0.1667, 0.8333, 0.2125], ["Ga", 0.0, 0.0, 0.2125], ["Ga", 0.1667, 0.3333, 0.2125], ["Ga", 0.3333, 0.6667, 0.2125], ["Ga", 0.3333, 0.1667, 0.2125], ["Ga", 0.5, 0.5, 0.2125], ["Ga", 0.6667, 0.8333, 0.2125], ["Ga", 0.5, 0.0, 0.2125], ["Ga", 0.6667, 0.3333, 0.2125], ["Ga", 0.8333, 0.6667, 0.2125], ["Ga", 0.8333, 0.1667, 0.2125], ["N", 0.1667, 0.6667, 0.2256], ["N", 0.3333, 1.0, 0.2256], ["N", 0.1667, 0.1667, 0.2256], ["N", 0.3333, 0.5, 0.2256], ["N", 0.5, 0.8333, 0.2256], ["N", 0.5, 0.3333, 0.2256], ["N", 0.6667, 0.6667, 0.2256], ["N", 0.8333, 1.0, 0.2256], ["N", 0.6667, 0.1667, 0.2256], ["N", 0.8333, 0.5, 0.2256], ["N", 0.0, 0.8333, 0.2256], ["N", 1.0, 0.3333, 0.2256], ["H", 0.3333, 1.0, 0.2465], ["H", 0.1667, 0.1667, 0.2465], ["H", 0.3333, 0.5, 0.2465], ["H", 0.5, 0.8333, 0.2465], ["H", 0.6667, 0.6667, 0.2465], ["H", 0.6667, 0.1667, 0.2465], ["H", 0.8333, 0.5, 0.2465], ["H", 0.0, 0.8333, 0.2465], ["H", 1.0, 0.3333, 0.2465], ["O", 0.8022, 0.5066, 0.8361], ["O", 0.1067, 0.2955, 0.962], ["O", 0.9375, 0.3963, 0.9132], ["Sm", 0.9231, 0.0643, 0.7001], ["Sm", 0.6919, 0.5348, 0.6383], ["Sm", 0.8868, 0.8497, 0.9341], ["O", 0.811, 0.6624, 0.9616], ["Sm", 0.5268, 0.6987, 0.6419], ["O", 0.4851, 0.8064, 0.6744], ["O", 0.0547, 0.2448, 0.7243], ["O", 0.873, 0.2875, 0.7733], ["O", 0.5307, 0.021, 0.6121], ["O", 0.314, 0.8325, 0.8572], ["Sm", 0.3387, 0.0526, 0.8648], ["Sm", 0.6546, 0.1531, 0.7606], ["O", 0.0999, 0.6539, 0.7267], ["Sm", 0.3544, 0.5382, 0.8049], ["O", 0.0265, 0.5478, 0.9621], ["Ba", 0.5206, 0.6416, 0.938], ["O", 0.2419, 0.652, 0.9043], ["O", 0.0279, 0.9824, 0.9631], ["O", 0.6167, 0.3023, 0.7826], ["O", 0.3537, 0.6844, 0.6141], ["O", 0.1821, 0.9112, 0.7528], ["Sm", 0.1428, 0.4742, 0.9324], ["O", 0.5501, 0.5141, 0.8025], ["Sm", 0.5892, 0.3395, 0.8257], ["O", 0.5247, 0.5184, 0.6701], ["O", 0.6655, 0.3615, 0.6105], ["O", 0.3486, 0.6279, 0.7259], ["O", 0.1755, 0.8681, 0.6686], ["O", 0.4086, 0.288, 0.8528], ["Ba", 0.7598, 0.7399, 0.8214], ["O", 0.4915, 0.1036, 0.8315], ["O", 0.1534, 0.8248, 0.6121], ["Sm", 0.9535, 0.1504, 0.6331], ["O", 0.1477, 0.0035, 0.8473], ["Ba", 0.9718, 0.52, 0.7982], ["O", 0.7548, 0.7663, 0.6504], ["O", 0.5045, 0.4712, 0.7338], ["O", 0.2366, 0.4742, 0.8422], ["Sm", 0.5701, 0.3635, 0.7], ["Sm", 0.6814, 0.2177, 0.6385], ["Sm", 0.2256, 0.0034, 0.7068], ["Sm", 0.965, 0.7384, 0.7383], ["O", 0.5085, 0.0332, 0.9588], ["Sm", 0.3414, 0.9738, 0.635], ["O", 0.9803, 0.9098, 0.7135], ["O", 0.3198, 0.6538, 0.961], ["O", 0.2267, 0.3617, 0.7737], ["Ba", 0.2515, 0.834, 0.939], ["O", 0.515, 0.5278, 0.6131], ["O", 0.7153, 0.3267, 0.9639], ["O", 0.8043, 0.1403, 0.6673], ["Ba", 0.8017, 0.142, 0.9371], ["O", 0.6317, 0.2223, 0.7207], ["O", 0.9768, 0.0445, 0.7966], ["O", 0.971, 0.0577, 0.9121], ["O", 0.7274, 0.0058, 0.7237], ["Sm", 0.3676, 0.6556, 0.8685], ["O", 0.1306, 0.5121, 0.6716], ["Sm", 0.9872, 0.8622, 0.641], ["O", 0.3731, 0.9195, 0.714], ["Sm", 0.2866, 0.4013, 0.7294], ["Ba", 0.0292, 0.6331, 0.8731], ["O", 0.2517, 0.3638, 0.9086], ["O", 0.4946, 0.1219, 0.6655], ["Ba", 0.1045, 0.2025, 0.8621], ["Ba", 0.3079, 0.302, 0.6481], ["O", 0.3055, 0.129, 0.9644], ["Sm", 0.5062, 0.2429, 0.9443], ["O", 0.3217, 0.1381, 0.6134], ["Ba", 0.9148, 0.4057, 0.7062], ["Sm", 0.264, 0.7034, 0.6925], ["Sm", 0.3022, 0.7946, 0.7532], ["Ba", 0.0839, 0.5518, 0.6266], ["O", 0.838, 0.2224, 0.6086], ["O", 0.3278, 0.2324, 0.7034], ["O", 0.2656, 0.6859, 0.7938], ["Sm", 0.8423, 0.5109, 0.9352], ["O", 0.7369, 0.4067, 0.6662], ["O", 0.525, 0.6203, 0.8867], ["O", 0.9739, 0.7275, 0.914], ["O", 0.8586, 0.666, 0.7782], ["Sm", 0.4336, 0.8829, 0.8177], ["Ba", 0.2032, 0.056, 0.7962], ["Sm", 0.0046, 0.202, 0.7688], ["O", 0.8732, 0.6658, 0.6125], ["O", 0.7709, 0.5448, 0.7235], ["Sm", 0.1733, 0.172, 0.9355], ["O", 0.9605, 0.9874, 0.6094], ["O", 0.1383, 0.3288, 0.6132], ["Sm", 0.652, 0.4918, 0.7644], ["O", 0.4744, 0.424, 0.9627], ["O", 0.7139, 0.8736, 0.959], ["O", 0.6304, 0.4103, 0.9139], ["Ba", 0.6192, 0.7166, 0.7106], ["O", 0.5061, 0.7409, 0.8286], ["Sm", 0.5821, 0.0279, 0.6953], ["O", 0.0471, 0.074, 0.6627], ["O", 0.4894, 0.9547, 0.7751], ["O", 0.3484, 0.1513, 0.9079], ["Sm", 0.4559, 0.397, 0.8906]]}, "structure_after_r2scan": {"lattice_angstrom": [[9.567, 5.524, 0.0], [-9.567, 5.524, 0.0], [0.0, 0.0, 48.888]], "sites_fractional": [["Ga", 0.9989, 0.5005, 0.5634], ["Ga", 0.165, 0.836, 0.5752], ["Ga", 1.0, 0.0031, 0.5733], ["Ga", 0.1692, 0.3355, 0.5759], ["Ga", 0.3367, 0.67, 0.5761], ["Ga", 0.3329, 0.1611, 0.5768], ["Ga", 0.4985, 0.5019, 0.5755], ["Ga", 0.6704, 0.8373, 0.5668], ["Ga", 0.5064, 0.0053, 0.5748], ["Ga", 0.6626, 0.3379, 0.5737], ["Ga", 0.842, 0.6724, 0.5753], ["Ga", 0.8315, 0.1798, 0.573], ["N", 0.1691, 0.6697, 0.5608], ["N", 0.3354, 0.9972, 0.5612], ["N", 0.169, 0.1691, 0.5617], ["N", 0.3334, 0.5034, 0.5616], ["N", 0.5014, 0.8351, 0.5607], ["N", 0.4939, 0.3342, 0.5612], ["N", 0.6716, 0.6689, 0.5613], ["N", 0.8333, 0.0098, 0.5604], ["N", 0.665, 0.1734, 0.5597], ["N", 0.8324, 0.5034, 0.5596], ["N", 0.0016, 0.8378, 0.5602], ["N", 0.005, 0.3357, 0.5591], ["Ga", 0.1706, 0.6708, 0.5204], ["Ga", 0.3337, 0.0005, 0.5217], ["Ga", 0.1685, 0.1676, 0.5218], ["Ga", 0.3331, 0.5001, 0.5218], ["Ga", 0.4983, 0.8338, 0.5205], ["Ga", 0.4975, 0.3324, 0.5217], ["Ga", 0.6669, 0.6646, 0.5207], ["Ga", 0.8352, 0.0028, 0.5201], ["Ga", 0.6656, 0.1673, 0.5207], ["Ga", 0.8299, 0.5, 0.5197], ["Ga", 0.0006, 0.8339, 0.521], ["Ga", 0.0015, 0.331, 0.5195], ["N", 0.0, 0.5, 0.5077], ["N", 0.1667, 0.8333, 0.5077], ["N", 0.0, 0.0, 0.5077], ["N", 0.1667, 0.3333, 0.5077], ["N", 0.3333, 0.6667, 0.5077], ["N", 0.3333, 0.1667, 0.5077], ["N", 0.5, 0.5, 0.5077], ["N", 0.6667, 0.8333, 0.5077], ["N", 0.5, 0.0, 0.5077], ["N", 0.6667, 0.3333, 0.5077], ["N", 0.8333, 0.6667, 0.5077], ["N", 0.8333, 0.1667, 0.5077], ["Ga", 0.0, 0.5, 0.4677], ["Ga", 0.1667, 0.8333, 0.4677], ["Ga", 0.0, 0.0, 0.4677], ["Ga", 0.1667, 0.3333, 0.4677], ["Ga", 0.3333, 0.6667, 0.4677], ["Ga", 0.3333, 0.1667, 0.4677], ["Ga", 0.5, 0.5, 0.4677], ["Ga", 0.6667, 0.8333, 0.4677], ["Ga", 0.5, 0.0, 0.4677], ["Ga", 0.6667, 0.3333, 0.4677], ["Ga", 0.8333, 0.6667, 0.4677], ["Ga", 0.8333, 0.1667, 0.4677], ["N", 0.1667, 0.6667, 0.4546], ["N", 0.3333, 1.0, 0.4546], ["N", 0.1667, 0.1667, 0.4546], ["N", 0.3333, 0.5, 0.4546], ["N", 0.5, 0.8333, 0.4546], ["N", 0.5, 0.3333, 0.4546], ["N", 0.6667, 0.6667, 0.4546], ["N", 0.8333, 1.0, 0.4546], ["N", 0.6667, 0.1667, 0.4546], ["N", 0.8333, 0.5, 0.4546], ["N", 0.0, 0.8333, 0.4546], ["N", 1.0, 0.3333, 0.4546], ["Ga", 0.1667, 0.6667, 0.4145], ["Ga", 0.3333, 1.0, 0.4145], ["Ga", 0.1667, 0.1667, 0.4145], ["Ga", 0.3333, 0.5, 0.4145], ["Ga", 0.5, 0.8333, 0.4145], ["Ga", 0.5, 0.3333, 0.4145], ["Ga", 0.6667, 0.6667, 0.4145], ["Ga", 0.8333, 1.0, 0.4145], ["Ga", 0.6667, 0.1667, 0.4145], ["Ga", 0.8333, 0.5, 0.4145], ["Ga", 0.0, 0.8333, 0.4145], ["Ga", 1.0, 0.3333, 0.4145], ["N", 0.0, 0.5, 0.4014], ["N", 0.1667, 0.8333, 0.4014], ["N", 0.0, 0.0, 0.4014], ["N", 0.1667, 0.3333, 0.4014], ["N", 0.3333, 0.6667, 0.4014], ["N", 0.3333, 0.1667, 0.4014], ["N", 0.5, 0.5, 0.4014], ["N", 0.6667, 0.8333, 0.4014], ["N", 0.5, 0.0, 0.4014], ["N", 0.6667, 0.3333, 0.4014], ["N", 0.8333, 0.6667, 0.4014], ["N", 0.8333, 0.1667, 0.4014], ["Ga", 0.0, 0.5, 0.3614], ["Ga", 0.1667, 0.8333, 0.3614], ["Ga", 0.0, 0.0, 0.3614], ["Ga", 0.1667, 0.3333, 0.3614], ["Ga", 0.3333, 0.6667, 0.3614], ["Ga", 0.3333, 0.1667, 0.3614], ["Ga", 0.5, 0.5, 0.3614], ["Ga", 0.6667, 0.8333, 0.3614], ["Ga", 0.5, 0.0, 0.3614], ["Ga", 0.6667, 0.3333, 0.3614], ["Ga", 0.8333, 0.6667, 0.3614], ["Ga", 0.8333, 0.1667, 0.3614], ["N", 0.1667, 0.6667, 0.3483], ["N", 0.3333, 1.0, 0.3483], ["N", 0.1667, 0.1667, 0.3483], ["N", 0.3333, 0.5, 0.3483], ["N", 0.5, 0.8333, 0.3483], ["N", 0.5, 0.3333, 0.3483], ["N", 0.6667, 0.6667, 0.3483], ["N", 0.8333, 1.0, 0.3483], ["N", 0.6667, 0.1667, 0.3483], ["N", 0.8333, 0.5, 0.3483], ["N", 0.0, 0.8333, 0.3483], ["N", 1.0, 0.3333, 0.3483], ["H", 0.3333, 1.0, 0.3275], ["H", 0.1667, 0.1667, 0.3275], ["H", 0.3333, 0.5, 0.3275], ["H", 0.5, 0.8333, 0.3275], ["H", 0.6667, 0.6667, 0.3275], ["H", 0.6667, 0.1667, 0.3275], ["H", 0.8333, 0.5, 0.3275], ["H", 0.0, 0.8333, 0.3275], ["H", 1.0, 0.3333, 0.3275], ["Ga", 0.0003, 0.5082, 0.9985], ["Ga", 0.1639, 0.8303, 0.0094], ["Ga", 0.0042, 0.9981, 0.999], ["Ga", 0.1601, 0.3279, 0.999], ["Ga", 0.3338, 0.662, 0.999], ["Ga", 0.3268, 0.1585, 0.0009], ["Ga", 0.4922, 0.4785, 0.9994], ["Ga", 0.6693, 0.8348, 0.9966], ["Ga", 0.501, 0.9981, 0.9965], ["Ga", 0.6763, 0.3318, 0.0006], ["Ga", 0.8233, 0.6602, 0.998], ["Ga", 0.8371, 0.1674, 0.0085], ["N", 0.1695, 0.6652, 0.0143], ["N", 0.3354, 0.9951, 0.0141], ["N", 0.164, 0.1649, 0.0138], ["N", 0.3299, 0.4923, 0.0125], ["N", 0.5019, 0.8331, 0.0114], ["N", 0.5021, 0.3197, 0.014], ["N", 0.6568, 0.6608, 0.0117], ["N", 0.8368, 0.9982, 0.013], ["N", 0.6656, 0.1597, 0.0139], ["N", 0.8345, 0.5028, 0.0136], ["N", 0.9937, 0.8272, 0.0134], ["N", 0.9999, 0.3402, 0.0136], ["Ga", 0.1675, 0.6641, 0.054], ["Ga", 0.3366, 0.002, 0.0538], ["Ga", 0.1665, 0.167, 0.053], ["Ga", 0.3334, 0.499, 0.0522], ["Ga", 0.5006, 0.8337, 0.0515], ["Ga", 0.5006, 0.3323, 0.0531], ["Ga", 0.6645, 0.6657, 0.0517], ["Ga", 0.8331, 0.9968, 0.0534], ["Ga", 0.664, 0.1657, 0.0537], ["Ga", 0.8337, 0.5011, 0.0528], ["Ga", 0.9962, 0.832, 0.0537], ["Ga", 0.0027, 0.3369, 0.0537], ["N", 0.0, 0.5, 0.0662], ["N", 0.1667, 0.8333, 0.0662], ["N", 0.0, 0.0, 0.0662], ["N", 0.1667, 0.3333, 0.0662], ["N", 0.3333, 0.6667, 0.0662], ["N", 0.3333, 0.1667, 0.0662], ["N", 0.5, 0.5, 0.0662], ["N", 0.6667, 0.8333, 0.0662], ["N", 0.5, 0.0, 0.0662], ["N", 0.6667, 0.3333, 0.0662], ["N", 0.8333, 0.6667, 0.0662], ["N", 0.8333, 0.1667, 0.0662], ["Ga", 0.0, 0.5, 0.1062], ["Ga", 0.1667, 0.8333, 0.1062], ["Ga", 0.0, 0.0, 0.1062], ["Ga", 0.1667, 0.3333, 0.1062], ["Ga", 0.3333, 0.6667, 0.1062], ["Ga", 0.3333, 0.1667, 0.1062], ["Ga", 0.5, 0.5, 0.1062], ["Ga", 0.6667, 0.8333, 0.1062], ["Ga", 0.5, 0.0, 0.1062], ["Ga", 0.6667, 0.3333, 0.1062], ["Ga", 0.8333, 0.6667, 0.1062], ["Ga", 0.8333, 0.1667, 0.1062], ["N", 0.1667, 0.6667, 0.1193], ["N", 0.3333, 1.0, 0.1193], ["N", 0.1667, 0.1667, 0.1193], ["N", 0.3333, 0.5, 0.1193], ["N", 0.5, 0.8333, 0.1193], ["N", 0.5, 0.3333, 0.1193], ["N", 0.6667, 0.6667, 0.1193], ["N", 0.8333, 1.0, 0.1193], ["N", 0.6667, 0.1667, 0.1193], ["N", 0.8333, 0.5, 0.1193], ["N", 0.0, 0.8333, 0.1193], ["N", 1.0, 0.3333, 0.1193], ["Ga", 0.1667, 0.6667, 0.1594], ["Ga", 0.3333, 1.0, 0.1594], ["Ga", 0.1667, 0.1667, 0.1594], ["Ga", 0.3333, 0.5, 0.1594], ["Ga", 0.5, 0.8333, 0.1594], ["Ga", 0.5, 0.3333, 0.1594], ["Ga", 0.6667, 0.6667, 0.1594], ["Ga", 0.8333, 1.0, 0.1594], ["Ga", 0.6667, 0.1667, 0.1594], ["Ga", 0.8333, 0.5, 0.1594], ["Ga", 0.0, 0.8333, 0.1594], ["Ga", 1.0, 0.3333, 0.1594], ["N", 0.0, 0.5, 0.1725], ["N", 0.1667, 0.8333, 0.1725], ["N", 0.0, 0.0, 0.1725], ["N", 0.1667, 0.3333, 0.1725], ["N", 0.3333, 0.6667, 0.1725], ["N", 0.3333, 0.1667, 0.1725], ["N", 0.5, 0.5, 0.1725], ["N", 0.6667, 0.8333, 0.1725], ["N", 0.5, 0.0, 0.1725], ["N", 0.6667, 0.3333, 0.1725], ["N", 0.8333, 0.6667, 0.1725], ["N", 0.8333, 0.1667, 0.1725], ["Ga", 0.0, 0.5, 0.2125], ["Ga", 0.1667, 0.8333, 0.2125], ["Ga", 0.0, 0.0, 0.2125], ["Ga", 0.1667, 0.3333, 0.2125], ["Ga", 0.3333, 0.6667, 0.2125], ["Ga", 0.3333, 0.1667, 0.2125], ["Ga", 0.5, 0.5, 0.2125], ["Ga", 0.6667, 0.8333, 0.2125], ["Ga", 0.5, 0.0, 0.2125], ["Ga", 0.6667, 0.3333, 0.2125], ["Ga", 0.8333, 0.6667, 0.2125], ["Ga", 0.8333, 0.1667, 0.2125], ["N", 0.1667, 0.6667, 0.2256], ["N", 0.3333, 1.0, 0.2256], ["N", 0.1667, 0.1667, 0.2256], ["N", 0.3333, 0.5, 0.2256], ["N", 0.5, 0.8333, 0.2256], ["N", 0.5, 0.3333, 0.2256], ["N", 0.6667, 0.6667, 0.2256], ["N", 0.8333, 1.0, 0.2256], ["N", 0.6667, 0.1667, 0.2256], ["N", 0.8333, 0.5, 0.2256], ["N", 0.0, 0.8333, 0.2256], ["N", 1.0, 0.3333, 0.2256], ["H", 0.3333, 1.0, 0.2465], ["H", 0.1667, 0.1667, 0.2465], ["H", 0.3333, 0.5, 0.2465], ["H", 0.5, 0.8333, 0.2465], ["H", 0.6667, 0.6667, 0.2465], ["H", 0.6667, 0.1667, 0.2465], ["H", 0.8333, 0.5, 0.2465], ["H", 0.0, 0.8333, 0.2465], ["H", 1.0, 0.3333, 0.2465], ["O", 0.8224, 0.5115, 0.8385], ["O", 0.0975, 0.2889, 0.9636], ["O", 0.9183, 0.3676, 0.9164], ["Sm", 0.9154, 0.0653, 0.7014], ["Sm", 0.6859, 0.5406, 0.6388], ["Sm", 0.8678, 0.8428, 0.9318], ["O", 0.7955, 0.6526, 0.9615], ["Sm", 0.5127, 0.6994, 0.6425], ["O", 0.4464, 0.8289, 0.6668], ["O", 0.0391, 0.2476, 0.7264], ["O", 0.8747, 0.2782, 0.7802], ["O", 0.5414, 0.0164, 0.6113], ["O", 0.3283, 0.8203, 0.8587], ["Sm", 0.3552, 0.0397, 0.8684], ["Sm", 0.6606, 0.1394, 0.7616], ["O", 0.089, 0.6373, 0.7301], ["Sm", 0.3619, 0.5186, 0.808], ["O", 0.0239, 0.5595, 0.9628], ["Ba", 0.5112, 0.6239, 0.9401], ["O", 0.2268, 0.6555, 0.9055], ["O", 0.0096, 0.9777, 0.9625], ["O", 0.5911, 0.2686, 0.7848], ["O", 0.3385, 0.6896, 0.613], ["O", 0.1823, 0.9105, 0.756], ["Sm", 0.1336, 0.4687, 0.9331], ["O", 0.5577, 0.4956, 0.8072], ["Sm", 0.6096, 0.3208, 0.829], ["O", 0.5097, 0.5244, 0.6709], ["O", 0.6614, 0.3671, 0.6098], ["O", 0.3588, 0.6433, 0.7242], ["O", 0.1607, 0.8492, 0.6708], ["O", 0.4011, 0.2522, 0.85], ["Ba", 0.7592, 0.7135, 0.8278], ["O", 0.5366, 0.0946, 0.8394], ["O", 0.1463, 0.8172, 0.6121], ["Sm", 0.9572, 0.1564, 0.6341], ["O", 0.1498, 0.9514, 0.8493], ["Ba", 0.9867, 0.5215, 0.8007], ["O", 0.7486, 0.7759, 0.6526], ["O", 0.5003, 0.4735, 0.7359], ["O", 0.2571, 0.4425, 0.8473], ["Sm", 0.5622, 0.3611, 0.701], ["Sm", 0.6756, 0.2195, 0.6387], ["Sm", 0.2159, 0.0045, 0.7086], ["Sm", 0.9608, 0.7343, 0.742], ["O", 0.5042, 0.0265, 0.9595], ["Sm", 0.3441, 0.9404, 0.6365], ["O", 0.9717, 0.9104, 0.7168], ["O", 0.3157, 0.6506, 0.9622], ["O", 0.2307, 0.3602, 0.7734], ["Ba", 0.2323, 0.8229, 0.9421], ["O", 0.5072, 0.5318, 0.6122], ["O", 0.714, 0.3253, 0.9644], ["O", 0.7984, 0.141, 0.6682], ["Ba", 0.7827, 0.1297, 0.9361], ["O", 0.6307, 0.2243, 0.7222], ["O", 0.0176, 0.0703, 0.8075], ["O", 0.9659, 0.0537, 0.9092], ["O", 0.7136, 0.9968, 0.7258], ["Sm", 0.3635, 0.6389, 0.8725], ["O", 0.1133, 0.4955, 0.6713], ["Sm", 0.9886, 0.8618, 0.6422], ["O", 0.363, 0.9179, 0.7158], ["Sm", 0.2789, 0.4065, 0.7278], ["Ba", 0.0542, 0.6875, 0.8697], ["O", 0.2645, 0.3814, 0.9107], ["O", 0.478, 0.1291, 0.6663], ["Ba", 0.0885, 0.1554, 0.8584], ["Ba", 0.3125, 0.2848, 0.6477], ["O", 0.2896, 0.1076, 0.9653], ["Sm", 0.498, 0.2338, 0.9447], ["O", 0.3264, 0.1249, 0.6131], ["Ba", 0.904, 0.3997, 0.7069], ["Sm", 0.2415, 0.7004, 0.6924], ["Sm", 0.303, 0.7814, 0.7554], ["Ba", 0.0701, 0.5372, 0.6263], ["O", 0.8473, 0.2409, 0.6083], ["O", 0.3171, 0.2371, 0.7046], ["O", 0.2717, 0.6727, 0.7978], ["Sm", 0.8363, 0.5067, 0.9325], ["O", 0.7355, 0.4103, 0.6669], ["O", 0.5453, 0.6283, 0.8894], ["O", 0.9755, 0.7328, 0.9138], ["O", 0.8535, 0.6506, 0.7817], ["Sm", 0.4599, 0.8746, 0.8209], ["Ba", 0.2343, 0.0562, 0.7996], ["Sm", 0.0107, 0.1933, 0.773], ["O", 0.8663, 0.6708, 0.6119], ["O", 0.7646, 0.5472, 0.7237], ["Sm", 0.1658, 0.168, 0.935], ["O", 0.9615, 0.991, 0.6094], ["O", 0.1476, 0.3327, 0.613], ["Sm", 0.6434, 0.4722, 0.7671], ["O", 0.4576, 0.4063, 0.9646], ["O", 0.6982, 0.8662, 0.9597], ["O", 0.6183, 0.3987, 0.9121], ["Ba", 0.6293, 0.7118, 0.7123], ["O", 0.5213, 0.7218, 0.8315], ["Sm", 0.5697, 0.0255, 0.6959], ["O", 0.0555, 0.076, 0.6643], ["O", 0.492, 0.9442, 0.7773], ["O", 0.3372, 0.1482, 0.9077], ["Sm", 0.4456, 0.3893, 0.8872]]}, "definitions": "The barrier for holes is the channel's valence edge less the insulator's, and that for electrons is the insulator's conduction edge less the channel's. By our own rule, the glass's valence edge passes over one filled level for every 20 anions, which in oxides usually puts it 0.2 to 0.7 eV under the highest, and with nitrogen can put it further. Its conduction edge passes over up to as many empty levels that are spread over fewer than ten atoms.", "run_times": ["r²SCAN and HSE06 on the channel's crystal in our DFT code (4 atoms): 11 s on 16 vCPUs (Intel Xeon).", "melt, quench and vibrations of the glass with PET-MAD, 6 runs (94 atoms): 1,193 to 1,741 s each on 4 vCPUs (AMD EPYC, Intel Xeon).", "r²SCAN relaxation of the glass in our DFT code, 6 runs (94 atoms): 226 to 768 s each on 16 vCPUs (AMD EPYC, Intel Xeon).", "levels of the glass in our DFT code, once with HSE06 and twice with dielectric-dependent PBE0, 6 runs (94 atoms): 288 to 806 s each on 16 vCPUs (AMD EPYC, Intel Xeon).", "melt and quench of the insulator on the channel with PET-MAD, 10 runs (271 atoms): 1,012 to 1,721 s each on 16 vCPUs (AMD EPYC).", "r²SCAN relaxation of the stack in our DFT code, 10 runs (361 atoms): 541 to 1,032 s each on 16 vCPUs (AMD EPYC)."]}